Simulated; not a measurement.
{"formula": "PdSnAs", "space_group": "P2_1/c", "property": "electric field gradients and quadrupole couplings", "method": {"name": "r²SCAN", "program": "dft", "known_error": "In our tests on 74 crystals, 83 quadrupole couplings of various elements lay typically 10% from the measured ones, and within 25% four times in five, though small ones can be far off."}, "notes": ["The gradients are for atoms at rest. Vzz is the tensor's principal value of largest size. A coupling is the size of eQVzz/h, for the isotope's tabulated quadrupole moment Q (Stone, IAEA, INDC(NDS)-0833, 2021).", "Spin–orbit coupling is left out, which can move the gradients at and beside Sn. In our tests it moved some heavy elements' by next to nothing, and Bi's in Bi₂Se₃ by over half."], "caution": "Some of these results are doubtful; see the notes after them.", "values": {"sites": {"Pd": {"Vzz_1e21_V_per_m2": null}, "Sn": {"Vzz_1e21_V_per_m2": -10.7, "asymmetry": 0.98}, "As": {"Vzz_1e21_V_per_m2": 13.0, "asymmetry": 0.19, "Vzz_axis": "at 51° to its shortest bond (to Pd)", "isotope": "75As", "quadrupole_coupling_size_MHz": 97.9, "highest_NQR_line_MHz": 49.2}}}, "structure": {"cell": {"a": 6.652, "b": 6.51, "c": 6.594, "beta": 120.56}, "sites": [["Pd", "4e", 0.2217, 0.0108, 0.4994], ["Sn", "4e", 0.3377, 0.6344, 0.6881], ["As", "4e", 0.1583, 0.1321, 0.826]], "relaxed_in": "r²SCAN", "starting_structure": "a calculated one from the Alexandria database"}, "ground_state": {"method": "r²SCAN", "program": "dft", "energy_above_hull_meV_per_atom": 13, "magnetic_order": "none"}, "notes_on_the_results": {"notes": ["In 10²¹ V/m², Vzz comes out as +3.63 (asymmetry 0.90) at Pd. That isn't given as a value, since it's what is left of large parts that cancel, on which our codes have disagreed.", "By Löwdin's projections, As's p orbital along the axis of Vzz holds 1.07 electrons, and the two across it 1.22 each on average. These counts move charge from anions to cations, so they compare only between sites with like neighbours, and to about 0.03 electron. In our tests an imbalance of under 0.2 electron followed the gradient poorly.", "At Sn, a coarser mesh of k-points may change the gradient by up to a quarter, or by 0.04 × 10²¹ V/m² where it is small.", "Where the asymmetry is near 1, Vzz's sign and axis say little."]}, "run_times": {"this_property": ["r²SCAN single point with electric field gradients, 2 runs (12 atoms): 18 s (420 k-points) and 27 s (768 k-points) on 16 vCPUs (AMD EPYC).", "r²SCAN single point (12 atoms, 420 k-points): 30 s on 16 vCPUs (AMD EPYC).", "Together these used 20 vCPU-minutes."]}}